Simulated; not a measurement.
{"formula": "SrNi2V2O8", "space_group": "I4_1cd", "property": "relaxed structure and formation energy", "method": {"name": "r²SCAN+U (U = 2.4 eV on Ni and 1 eV on V)", "program": "dft", "known_error": "On oxides and halides with a U in our tests, it missed measured formation enthalpies by 0.03 eV per atom and volumes by 1% on average. Its competing phases and elements may have used any of our builds. Put on one zero, their energies agreed within 0.13 meV per atom in nine of ten, but about one magnetic run in fifty ended in another state."}, "notes": ["The hull is built from a list of measured and predicted phases of these elements, in the same method. Most of those were relaxed by a learned potential and then loosely by DFT, which in a few left the potential's cell as it was.", "The energies of the metals with a U, and of O₂, F₂ and Cl₂, each have a shift that is fitted to measured formation enthalpies.", "A label such as O1 counts that element's sites, in the structure's order.", "The formation energy is relative to fcc Sr (ferromagnetic in r²SCAN, unlike the real metal; the moments lower that metal by about 8 meV per Sr atom), Ni's fitted energy, V's fitted energy and O₂'s fitted energy.", "Our list of phases has no other structure of this formula, so none was compared.", "In our tests on oxides of divalent Mn or Ni, the gap in r²SCAN with a U was mostly too narrow, by up to 1.8 eV.", "r²SCAN+U can choose the wrong magnetic order, or give one to a crystal that really has none."], "structure": {"cell": {"a": 12.179, "c": 8.335}, "sites": [["Sr", "8a", 0, 0, 0], ["Ni", "16b", 0.1666, 0.17, 0.2809], ["V", "16b", 0.0797, 0.2592, 0.9097], ["O", "16b", 0.0037, 0.3521, 0.5035], ["O", "16b", 0.0015, 0.171, 0.3088], ["O", "16b", 0.1605, 0.3314, 0.7741], ["O", "16b", 0.1573, 0.1795, 0.0401]], "relaxed_in": "r²SCAN+U (U = 2.4 eV on Ni and 1 eV on V)", "before_relaxation": {"source": "a measured one from the Crystallography Open Database", "space_group": "I4_1cd", "cell": {"a": 12.162, "c": 8.325}, "sites": [["Sr", "8a", 0, 0, 0], ["Ni", "16b", 0.1655, 0.1717, 0.2706], ["V", "16b", 0.0802, 0.2596, 0.8985], ["O", "16b", 0.001, 0.347, 0.487], ["O", "16b", 0.003, 0.168, 0.296], ["O", "16b", 0.15, 0.328, 0.762], ["O", "16b", 0.164, 0.178, 0.025]]}}, "values": {"formation_energy_eV_per_atom": -2.295, "energy_above_hull_meV_per_atom": 0, "band_gap_eV": 3.22, "gap_is_direct": true, "least_direct_gap_eV": 3.22, "density_g_per_cm3": 4.67, "volume_Å3_per_atom": 11.89, "magnetic_order": "antiferromagnetic", "kind_of_order_is_decided_in_this_method": true, "net_moment_μB_per_formula_unit": 0.0, "dimensions_of_bonding": 3, "is_polar": true, "nearest_neighbours_Å": {"V–O": 1.68, "Ni–O": 2.01, "Sr–O": 2.62}, "neighbours": {"Sr": "12 O (10 at 2.62 to 2.93 and 2 at 3.31 Å) [SrO₁₂ cuboctahedron]", "Ni": "6 O at 2.01 to 2.11 Å [NiO₆ octahedron, angles 84 to 96°]", "V": "4 O (1 at 1.68, 1 at 1.71 and 2 at 1.74 Å) [VO₄ tetrahedron, angles 106 to 114°]", "O1": "1 V at 1.71 Å, 1 Ni at 2.05 Å (V–O–Ni 124°) and 2 Sr at 2.73 and 2.78 Å", "O2": "1 V at 1.68 Å, 1 Ni at 2.02 Å (V–O–Ni 130°) and 2 Sr at 2.62 and 3.31 Å", "O3 and O4": "1 V at 1.74 Å, 2 Ni at 2.01 to 2.11 Å and 1 Sr at 2.84 to 2.93 Å"}, "shortest_distances_of_other_pairs_Å": {"Ni–Ni": 2.88, "Ni–V": 3.33, "Sr–V": 3.36, "Sr–Ni": 3.43, "V–V": 3.6}, "lowest_mixture_of_other_formulas": [{"formula": "Ni3V2O8", "space_group": "Cmce", "share_of_atoms": 0.5, "formation_energy_eV_per_atom": -1.895, "structure_is_from": "the Materials Project"}, {"formula": "Sr2V2O7", "space_group": "P-1", "share_of_atoms": 0.423, "formation_energy_eV_per_atom": -2.94, "structure_is_from": "the Materials Project"}, {"formula": "NiO", "space_group": "Fm-3m", "share_of_atoms": 0.077, "formation_energy_eV_per_atom": -1.234, "structure_is_from": "the Materials Project"}], "energy_above_that_mixture_meV_per_atom": -8}, "measured": ["Measured at an unlisted temperature: a = 12.162 Å and c = 8.325 Å (Revue de Chimie Minerale 23, 1, 1986; COD 2002120). The relaxed volume is 0.4% larger. In the measured cell, the relaxed fractional coordinates put every atom within 0.14 Å of its measured place.", "Measured: volume 11.84 Å³/atom (diffraction)."], "notes_on_the_results": {"notes": ["DFT reaches this structure both by itself and after a learned potential has taken the relaxation's first steps. No distortion of lower symmetry was looked for, except any that an order of spins or orbitals brings, so the crystal may be unstable against one.", "Through its 12 O, Sr shares faces with 2 Sr and 4 Ni, edges with 4 V, and corners with 4 Ni and 4 V. Through its 6 O, Ni shares faces with 2 Sr, edges with 2 Ni, and corners with 2 Sr and 6 V. Through its 4 O, V shares edges with 2 Sr, and corners with 2 Sr and 6 Ni.", "The relaxed crystal is itself among the listed phases, one from the Materials Project, and the Materials Project or the COD lists a sample in its space group.", "Occupations of the d shells' natural orbitals, out of 1 for each spin, with U = 2.4 eV on Ni and 1 eV on V: Ni, majority 1.00 × 3, 0.99 × 2 and minority 0.99 × 3, 0.15, 0.14; V, 0.36, 0.35, 0.34, 0.30, 0.28 in both spins.", "The band gap is direct, at Γ. The conduction bands are as low at a point near k = (0.17, 0.17, 0), to within 0.01 eV. Here k is in the reciprocal axes of the conventional cell."]}, "run_times": {"relaxation_and_ground_state": ["The learned potential PET-OMat, first guess at the structure, which DFT may not use (52 atoms): 19 s on 4 vCPUs (Intel Xeon).", "r²SCAN+U single point, 36 runs (spin-polarised): from 23 s (52 atoms, 3×3×3 k-mesh, light settings) to 2.2 min (52 atoms, 81 k-points) on 16 vCPUs (AMD EPYC), summing to 31 min.", "r²SCAN+U single point (52 atoms, 3×3×3 k-mesh, light settings): 33 s on 4 vCPUs (AMD EPYC).", "r²SCAN+U relaxation, 2 runs (52 atoms, 3×3×3 k-mesh, spin-polarised): 60 s (5 steps) and 72 s (6 steps) on 16 vCPUs (AMD EPYC).", "r²SCAN+U single point with band energies, 2 runs (52 atoms, 81 k-points, spin-polarised): 2.3 min (bands at 18 k-points) and 3.7 min (bands at 32 k-points) on 16 vCPUs (AMD EPYC).", "Together these used 10 vCPU-hours."]}}